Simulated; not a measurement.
{"formula": "Sr2(SeO4)F2", "space_group": "C2/c", "property": "refractive index and optical absorption", "method": {"name": "r²SCAN by independent particles, moved to HSE06's gap, without excitons, local fields, phonons or spin–orbit coupling", "program": "dft", "known_error": "In our tests on 54 crystals with direct gaps over 1.2 eV, it missed the refractive index measured below the gap by 3% on average, while Abbe numbers were about a quarter too high, and absorption near the edge was often only half the measured."}, "notes": ["The onsets share the error of HSE06's gap. In our tests on 19 crystals other than halides to which it gave over 6 eV, HSE06 missed the measured gap, mostly an edge of absorption, by 0.65 eV on average, and was usually too narrow.", "The remaining notes are on the crystal's structure and ground state.", "The gap in r²SCAN is typically 20 to 30% too narrow, by our tests."], "values": {"refractive_index_at_long_wavelengths": 1.65, "electronic_permittivity": 2.72, "refractive_index_at_589_nm": 1.66, "refractive_index_at_589_nm_by_polarisation": {"along c": 1.65, "along b": 1.66, "perpendicular to the bc plane": 1.68}, "birefringence_at_long_wavelengths": 0.022, "birefringence_at_589_nm": 0.023, "abbe_number": 66, "onset_of_direct_absorption_at_1_per_μm_eV": 6.84, "onset_above_band_gap_eV": 0.68, "onset_of_direct_absorption_at_10_per_μm_eV": 7.31, "direct_absorption_at_589_nm_per_μm": 0, "efficiency_of_an_ideal_solar_cell_0.5_μm_thick_by_direct_absorption_percent": 0.0}, "structure": {"cell": {"a": 13.871, "b": 4.566, "c": 8.744, "beta": 109.37}, "sites": [["Sr", "8f", 0.1635, 0.0221, 0.0796], ["Se", "4e", 0, 0.4562, 0.25], ["O", "8f", 0.0017, 0.2407, 0.4024], ["O", "8f", 0.1041, 0.343, 0.8021], ["F", "8f", 0.2452, 0.463, 0.6229]], "relaxed_in": "r²SCAN", "starting_structure": "a guess, made by putting other elements into another crystal's structure, and relaxing or resizing it with learned potentials"}, "ground_state": {"method": "r²SCAN", "program": "dft", "energy_above_hull_meV_per_atom": 2, "magnetic_order": "none"}, "notes_on_the_results": {"notes": ["Every transition is moved up by 1.32 eV, which makes the least direct gap 6.48 eV, as in HSE06. The band gap in HSE06 is 6.16 eV, and without phonons nothing is absorbed between the two.", "The transition across r²SCAN's least direct gap, at Γ, is weak: its Kane energy 2|p|²/m is 0.28 eV, as a mean over polarisations. The first transition at that point whose mean Kane energy is 1 eV or more lies 0.51 eV higher.", "Direct absorption that is under 1 per μm, but can still matter in a thick piece, begins at the least direct gap of 6.48 eV.", "Some polarisation reaches 1 per μm at 6.54 eV, and at 6.94 eV all of them do, a spread of 0.41 eV. The first polarisation lies along c and the last nearly perpendicular to the bc plane, 86° apart.", "Up to 13 eV, the mean ε₂, smoothed, has peaks of 2.1 at 8.7 eV, 2.7 at 10.1 eV and 3.9 at 12.5 eV."]}, "run_times": {"this_property": ["HSE06 single point with band energies (18 atoms, 30 k-points, bands at 4 k-points): 24 s on 16 vCPUs (AMD EPYC).", "r²SCAN single point with independent-particle optics, 2 runs (18 atoms, 72 k-points): 22 s (1 k-point for the optics, 55 empty bands) and 13 min (76 empty bands) on 4 vCPUs (AMD EPYC).", "Together these used 58 vCPU-minutes."]}}